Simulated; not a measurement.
{"formula": "Fr3H2Cl", "space_group": "P-3m1", "property": "refractive index and optical absorption", "method": {"name": "r²SCAN+rVV10 by independent particles, moved to HSE06's gap, without excitons, local fields, phonons or spin–orbit coupling", "program": "dft", "known_error": "In our tests on 54 crystals with direct gaps over 1.2 eV, it missed the refractive index measured below the gap by 3% on average, while Abbe numbers were about a quarter too high, and absorption near the edge was often only half the measured."}, "notes": ["The onsets share the error of HSE06's gap. In our tests on 150 semiconductors to which it gave 1 to 4 eV, HSE06 missed the measured gap by 0.3 eV on average, and was up to about 1 eV too narrow in ionic ones.", "The remaining notes are on the crystal's structure and ground state.", "Nearly all the compounds of Fr from which the hull is built are copies of like elements' compounds, so a missing competing phase is likelier than usual.", "The gap in r²SCAN+rVV10 is typically 20 to 30% too narrow, by our tests."], "values": {"refractive_index_at_long_wavelengths": 1.72, "electronic_permittivity": 2.97, "refractive_index_at_589_nm": 1.77, "refractive_index_at_589_nm_by_polarisation": {"across c": 1.77, "along c": 1.78}, "birefringence_at_long_wavelengths": 0.003, "birefringence_at_589_nm": 0.005, "abbe_number": 19, "onset_of_direct_absorption_at_1_per_μm_eV": 3.51, "onset_above_band_gap_eV": 0.2, "onset_of_direct_absorption_at_10_per_μm_eV": 3.85, "direct_absorption_at_589_nm_per_μm": 0, "efficiency_of_an_ideal_solar_cell_0.5_μm_thick_by_direct_absorption_percent": 1.2}, "structure": {"cell": {"a": 4.671, "c": 11.607}, "sites": [["Fr", "1a", 0, 0, 0], ["Fr", "2d", "1/3", "2/3", 0.3086], ["H", "2d", "1/3", "2/3", 0.8454], ["Cl", "1b", 0, 0, 0.5]], "relaxed_in": "r²SCAN+rVV10", "starting_structure": "a guess, made by putting other elements into another crystal's structure, with its cell estimated from like compounds, by learned potentials and a fit to DFT's volumes"}, "ground_state": {"method": "r²SCAN+rVV10", "program": "dft", "energy_above_hull_meV_per_atom": 22, "magnetic_order": "none"}, "notes_on_the_results": {"notes": ["Every transition is moved up by 0.66 eV, which makes the least direct gap 3.44 eV, as in HSE06. The band gap in HSE06 is 3.30 eV, and without phonons nothing is absorbed between the two.", "The transition across r²SCAN+rVV10's least direct gap, at Γ, is allowed: its Kane energy 2|p|²/m is 1.32 eV, as a mean over polarisations (0.00 across c and 4.0 along c).", "Some polarisation reaches 1 per μm at 3.44 eV, and at 3.63 eV all of them do, a spread of 0.19 eV. By axis, it is first reached at 3.63 eV across c and 3.44 eV along c.", "Up to 10 eV, the mean ε₂, smoothed by 0.1 eV, has peaks of 1.6 at 4.6 eV, 2.8 at 7.5 eV and 1.8 at 9.5 eV."]}, "run_times": {"this_property": ["HSE06 single point with band energies (6 atoms, 50 k-points, bands at 5 k-points): 9 s on 16 vCPUs (AMD EPYC).", "r²SCAN+rVV10 single point with independent-particle optics, 2 runs (6 atoms, 72 k-points): 28 s (1 k-point for the optics, 16 empty bands) and 4.0 min (38 empty bands, k·p interpolation between the k-points) on 4 vCPUs (Intel Xeon).", "Together these used 20 vCPU-minutes."]}}